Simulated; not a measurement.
{"material": "amorphous Ge₄₃Te₅₇", "family": "infrared chalcogenide glasses", "design": {"base": "Te", "second": "Ge", "second_percent": 43, "third": null, "third_percent": 0, "fourth": null, "fourth_percent": 0}, "nominal_atomic_percent": {"Ge": 43.0, "Te": 57.0}, "method": "One cell of this glass, which learned potentials quenched from the melt and DFT then relaxed. One cell's values scatter about the glass's. The melts were cooled under a load, which was chosen to bring six trial glasses near their measured densities. So fast a quench leaves more disorder than a real glass has, and the composition may really crystallise or unmix. VASP then calculated the cells in r²SCAN+rVV10 at one k-point, without spin. A cell counts as relaxed if no force is over 0.15 eV/Å. A learned potential proposes how the ions follow a strain or a field, and directions in which it slides are pinned. That can leave one cell's modulus a fifth too high. The moduli are Voigt's averages, an upper bound. Neighbours are counted within 0.4 Å of the sum of their covalent radii but not across four-membered rings, and their means are over the atoms. The mean bond length averages each kind of bond's median. The formation energy is from the elements' crystals and molecules, whose runs had their own cutoff and k-meshes, with no correction. The electrons' responses are plain r²SCAN's. The spectrum is of independent electrons on a finer mesh, with the empty bands raised by HSE06's shift. Tauc's line is fitted where α is 100,000 to 400,000 per cm. The index is at 1550 nm, from that spectrum alone. The index leaves out the defects' absorption, below the Tauc gap or under 0.25 eV in r²SCAN. A nearly gapless cell's index can be a fifth from the others'.", "check_against_measurements": {"summary": "Against measurements on chalcogenide films and glasses, this method's mean error, and its root-mean-square error in a change, were: density 3% low and 4% (32 cases, and 1 with no value); Young's modulus 14% low and 20% (32 cases); index 7% high and 11% (18 cases); dielectric constant κ 4% high and 24% (8 cases, and 2 with no value); Tauc gap 22% low and 29% (27 cases). Over amorphous materials of all sorts, they were 1% high and 2% for 50 bond lengths, and 1% high and 13% for 53 coordination numbers. Between like materials the Tauc gap did no better than predicting no change. There were too few cases to judge dielectric constant κ. No formation energy or thermal conductivity was compared.", "properties": {"density": {"bar": "met", "least_change_taken_as_resolved": "10%"}, "Young's modulus": {"bar": "missed, with an error in a change of 20%, against a bar of 13% and 44% for predicting no change", "least_change_taken_as_resolved": "22%"}, "refractive index": {"bar": "missed, with an error in a change of 11%, against a bar of 3.5% and 22% for predicting no change", "least_change_taken_as_resolved": "13%"}, "mean bond length": {"bar": "missed, with an error in a change of 2.7% among films, against a bar of 2% and 22% for predicting no change", "least_change_taken_as_resolved": "4%"}, "mean coordination number": {"bar": "missed, with an error in a change of 13% (15% among films), against a bar of 10% and 69% for predicting no change", "least_change_taken_as_resolved": "17%"}}, "failed": {"Tauc gap, between like materials": "an error in a change of 29%, against a bar of 9% and 24% for predicting no change"}}, "atoms_in_the_cell": {"Ge": 43, "Te": 57}, "density_g_per_cm3": 5.508, "youngs_modulus_gpa": 26.774, "mean_coordination": 2.82, "mean_bond_length_angstrom": 2.705, "formation_energy_ev_per_atom": 0.066, "bulk_modulus_gpa": 19.438, "shear_modulus_gpa": 10.537, "failures": [], "structure_from_the_learned_potential": {"cubic_cell_side_angstrom": 14.562, "positions_angstrom": {"Ge": [[1.213, 4.742, 3.007], [8.153, 7.335, 5.441], [9.547, 1.026, 14.344], [1.821, 10.46, 3.736], [2.659, 12.006, 13.883], [7.889, 10.036, 11.246], [13.88, 1.83, 2.297], [2.611, 14.2, 2.7], [13.003, 10.771, 5.307], [2.585, 6.749, 13.733], [7.948, 14.137, 11.35], [13.663, 6.428, 0.684], [13.583, 0.003, 4.017], [5.88, 1.632, 11.347], [11.143, 4.631, 8.528], [9.888, 4.174, 1.608], [2.007, 7.876, 7.325], [7.353, 1.754, 7.643], [0.1, 3.814, 7.635], [14.519, 9.981, 11.498], [10.291, 6.381, 13.252], [13.049, 11.304, 9.647], [9.921, 11.749, 0.183], [5.219, 9.384, 0.535], [4.541, 0.974, 3.667], [9.008, 14.407, 4.754], [7.795, 2.263, 2.609], [2.785, 14.355, 12.774], [8.009, 8.11, 8.642], [9.828, 8.228, 2.249], [8.696, 2.786, 11.118], [14.559, 6.775, 6.121], [5.762, 4.403, 4.912], [5.66, 5.756, 11.788], [9.871, 11.98, 4.295], [11.049, 8.76, 12.836], [2.552, 2.347, 10.078], [14.395, 6.607, 9.658], [10.401, 13.664, 11.339], [1.068, 8.267, 0.47], [2.338, 11.58, 8.034], [3.568, 4.261, 6.287], [13.834, 0.623, 10.191]], "Te": [[8.303, 9.774, 13.764], [9.295, 5.464, 11.017], [6.039, 8.346, 10.38], [0.364, 10.785, 14.394], [1.312, 2.423, 4.111], [14.28, 11.94, 7.27], [8.512, 6.466, 0.74], [14.228, 8.777, 4.199], [3.057, 8.536, 2.174], [1.329, 13.485, 4.879], [6.052, 3.486, 9.419], [13.302, 5.47, 3.195], [12.128, 0.708, 6.12], [4.041, 10.1, 12.78], [4.6, 0.83, 14.403], [12.501, 7.42, 7.881], [5.118, 6.675, 14.458], [2.78, 6.113, 4.521], [11.146, 1.479, 12.313], [5.048, 3.304, 2.589], [6.313, 6.724, 3.77], [4.26, 3.179, 12.903], [0.936, 1.692, 12.22], [11.949, 8.922, 0.929], [7.974, 3.085, 14.401], [8.247, 5.769, 7.532], [13.564, 7.509, 12.092], [7.95, 13.552, 13.976], [11.805, 12.054, 12.808], [12.424, 3.476, 6.086], [12.373, 12.255, 3.166], [0.583, 12.85, 10.505], [10.65, 10.458, 6.303], [5.3, 13.025, 6.515], [4.025, 6.284, 7.955], [1.443, 4.59, 0.364], [0.869, 1.275, 8.065], [10.523, 0.918, 2.134], [8.115, 3.137, 5.395], [2.922, 5.934, 11.274], [4.031, 12.306, 1.557], [0.762, 0.032, 0.932], [6.836, 14.258, 3.027], [6.633, 12.098, 10.395], [4.417, 1.095, 6.328], [11.408, 13.361, 9.015], [9.853, 2.037, 8.778], [13.411, 4.059, 10.077], [2.025, 9.34, 9.583], [7.968, 13.443, 7.086], [8.315, 10.321, 2.829], [3.267, 9.831, 5.954], [11.814, 4.462, 14.2], [7.415, 9.587, 6.567], [10.531, 7.017, 4.419], [10.021, 9.235, 9.944], [3.916, 14.511, 10.307]]}}, "structure_relaxed_by_dft": {"cubic_cell_side_angstrom": 14.634, "positions_angstrom": {"Ge": [[1.056, 4.781, 3.049], [8.1, 7.374, 5.491], [9.593, 0.831, 14.395], [1.779, 10.604, 3.521], [2.747, 12.194, 14.04], [7.839, 10.071, 11.325], [13.993, 1.876, 2.542], [2.674, 14.347, 2.766], [13.198, 10.763, 5.279], [2.689, 6.834, 13.764], [7.962, 14.076, 11.476], [13.761, 6.304, 0.477], [13.674, 14.525, 4.131], [5.913, 1.81, 11.062], [11.132, 4.461, 8.264], [10.421, 3.767, 1.544], [2.049, 8.13, 7.182], [7.162, 1.878, 7.792], [14.632, 3.674, 7.542], [13.977, 10.875, 11.998], [10.28, 6.312, 13.41], [13.734, 10.157, 9.322], [9.939, 11.519, 0.389], [5.295, 9.461, 0.469], [4.639, 1.01, 3.691], [9.344, 0.06, 4.808], [7.707, 2.574, 2.716], [2.853, 14.514, 12.894], [7.94, 8.271, 8.675], [9.917, 8.253, 2.361], [8.676, 2.734, 11.291], [0.054, 6.899, 6.17], [5.602, 4.483, 5.086], [5.62, 5.829, 11.679], [10.135, 12.199, 4.28], [11.042, 8.678, 12.875], [2.288, 2.289, 10.139], [14.481, 6.632, 9.82], [10.388, 13.488, 11.26], [1.087, 8.335, 0.454], [2.437, 11.701, 7.955], [3.342, 4.408, 6.483], [13.691, 0.201, 10.346]], "Te": [[8.294, 9.643, 13.828], [9.029, 5.448, 11.286], [5.926, 8.393, 10.422], [0.448, 11.03, 0.027], [1.364, 2.553, 4.318], [14.387, 11.958, 7.34], [8.725, 6.307, 0.995], [14.336, 8.713, 4.138], [3.13, 8.629, 2.107], [1.421, 13.564, 4.937], [5.565, 3.657, 9.165], [13.151, 5.396, 3.048], [12.113, 0.397, 6.285], [4.06, 10.303, 12.844], [4.829, 0.819, 14.432], [12.743, 7.946, 8.056], [5.264, 6.782, 14.391], [2.621, 6.213, 4.558], [10.999, 1.397, 12.227], [5.039, 3.398, 2.67], [6.233, 6.762, 3.83], [4.472, 3.124, 12.891], [0.928, 1.656, 12.461], [11.927, 9.006, 0.909], [8.13, 3.0, 14.548], [8.163, 5.885, 7.637], [13.701, 7.809, 12.217], [8.013, 13.378, 14.122], [11.896, 12.316, 13.099], [12.333, 3.258, 5.968], [12.652, 12.247, 3.087], [0.897, 12.815, 10.783], [10.826, 10.644, 6.291], [5.639, 13.072, 6.347], [4.056, 6.61, 7.864], [1.499, 4.604, 0.444], [0.597, 1.092, 8.216], [11.113, 0.875, 1.789], [7.989, 3.323, 5.642], [2.803, 5.93, 11.35], [4.074, 12.396, 1.68], [0.847, 0.224, 1.02], [6.978, 14.594, 2.963], [6.602, 12.121, 10.376], [4.511, 0.977, 6.353], [11.734, 13.138, 9.121], [9.836, 2.129, 8.843], [13.327, 4.151, 9.998], [1.819, 9.464, 9.472], [8.298, 13.531, 7.05], [8.474, 10.466, 2.911], [3.26, 10.058, 5.786], [11.991, 4.379, 13.967], [7.386, 9.658, 6.545], [10.539, 7.096, 4.606], [9.985, 9.272, 10.044], [3.811, 14.629, 10.358]]}}, "run_times": ["melt and quench on a learned NEP in LAMMPS, and an anneal on PET-MAD-S 1.6, 6 runs (100 atoms): 816 to 1,167 s each on 4 vCPUs (Intel Xeon).", "r²SCAN+rVV10 relaxation in VASP, 4 runs (100 atoms): 527 to 2,730 s each on 16 vCPUs (AMD EPYC, Intel Xeon).", "r²SCAN response to a field in VASP, with no result: 60 s on 16 vCPUs (Intel Xeon).", "r²SCAN+rVV10 elastic constants in VASP, 4 runs (100 atoms): 691 to 1,778 s each on 16 vCPUs (AMD EPYC, Intel Xeon).", "HSE06 levels in VASP, 3 runs (100 atoms): 201 to 229 s each on 16 vCPUs (AMD EPYC, Intel Xeon).", "r²SCAN optical spectrum in VASP, 3 runs (100 atoms): 415 to 904 s each on 16 vCPUs (AMD EPYC).", "r²SCAN response to a field in VASP, 2 runs (100 atoms): 3,128 to 3,292 s each on 16 vCPUs (AMD EPYC).", "r²SCAN+rVV10 force constants in VASP, 2 runs (100 atoms): 483 to 620 s each on 16 vCPUs (AMD EPYC)."]}